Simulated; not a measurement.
{"formula": "C18H18OSi", "space_group": "P2_1", "property": "Bader charges", "method": {"name": "r²SCAN+rVV10, with Bader's analysis of the density", "program": "our DFT code", "known_error": "In our tests on over 100 crystals, our DFT code's and VASP's mean charges of an element differed by 0.01 e in the median, and by about 0.3 e at most, in perchlorates, where our DFT code's match a calculation with all the electrons."}, "notes": ["Sites are numbered by element in the order of the structure's list, and are given only where an element's atoms differ by 0.05 e or more.", "A Bader charge is not an oxidation state: in a salt it's usually smaller, and in an alloy it also counts how the atoms share the space.", "Our own script averages the atoms' charges, and gives any maximum of the density on a bond between two like atoms of a non-metal or metalloid to those atoms.", "The remaining notes are on the crystal's structure and ground state.", "In a crystal of molecules, the gap in r²SCAN+rVV10 was typically 35 to 45% narrower than by G₀W₀ in our tests."], "values": {"mean_charges_e": {"H": 0.01, "Si": 2.88, "C": -0.1, "O": -1.17}, "charges_of_unlike_sites_e": {"H1": 0.03, "H2": 0.05, "H3": 0.03, "H4": 0.06, "H5": 0.04, "H6": 0.06, "H7": 0.05, "H8": 0.06, "H9": 0.04, "H10": 0.04, "H11": 0.03, "H12": 0.07, "H13": 0.06, "H14": 0.06, "H15": 0.05, "H16": -0.7, "H17": 0.04, "H18": 0.06, "C1": -0.05, "C2": 0.49, "C3": -0.04, "C4": -0.04, "C5": 0.45, "C6": -0.67, "C7": -0.05, "C8": -0.81, "C9": -0.06, "C10": -0.04, "C11": -0.7, "C12": -0.05, "C13": -0.05, "C14": -0.05, "C15": -0.05, "C16": -0.03, "C17": -0.03, "C18": -0.06}, "mean_basin_volumes_Å3": {"H": 7.0, "Si": 4.9, "C": 11.4, "O": 14.0}}, "structure": {"cell": {"a": 7.77, "b": 8.426, "c": 11.472, "beta": 108.79}, "sites": [["H", "2a", 0.0375, 0, 0.2307], ["H", "2a", 0.0634, 0.2048, 0.7243], ["H", "2a", 0.0351, 0.9155, 0.4437], ["H", "2a", 0.0989, 0.201, 0.1166], ["H", "2a", 0.1393, 0.5432, 0.9091], ["H", "2a", 0.1626, 0.7047, 0.1651], ["H", "2a", 0.1261, 0.7321, 0.509], ["H", "2a", 0.1921, 0.4453, 0.7872], ["H", "2a", 0.2074, 0.1564, 0.4282], ["H", "2a", 0.2468, 0.4493, 0.0898], ["H", "2a", 0.2506, 0.8517, 0.4376], ["H", "2a", 0.2818, 0.432, 0.3924], ["H", "2a", 0.2961, 0.0317, 0.0006], ["H", "2a", 0.3866, 0.7587, 0.9609], ["H", "2a", 0.3942, 0.1366, 0.214], ["H", "2a", 0.4386, 0.8655, 0.7167], ["H", "2a", 0.4479, 0.0871, 0.8674], ["H", "2a", 0.451, 0.602, 0.5672], ["Si", "2a", 0.2703, 0.9524, 0.6457], ["C", "2a", 0.0281, 0.094, 0.759], ["C", "2a", 0.0605, 0.8122, 0.7826], ["C", "2a", 0.0642, 0.3104, 0.153], ["C", "2a", 0.0992, 0.5948, 0.1789], ["C", "2a", 0.1057, 0.5338, 0.8093], ["C", "2a", 0.1093, 0.9542, 0.7374], ["C", "2a", 0.1451, 0.4521, 0.136], ["C", "2a", 0.1612, 0.8542, 0.4942], ["C", "2a", 0.2825, 0.2278, 0.507], ["C", "2a", 0.3243, 0.3857, 0.4855], ["C", "2a", 0.3327, 0.1629, 0.6239], ["C", "2a", 0.3747, 0.9584, 0.077], ["C", "2a", 0.4183, 0.4802, 0.5824], ["C", "2a", 0.4237, 0.8029, 0.0546], ["C", "2a", 0.4263, 1.0159, 0.1953], ["C", "2a", 0.4304, 0.2608, 0.7255], ["C", "2a", 0.4749, 0.4205, 0.704], ["C", "2a", 0.4826, 0.207, 0.8489], ["O", "2a", 0.1424, 0.679, 0.7586]], "relaxed_in": "r²SCAN+rVV10", "starting_structure": "a measured one from the Crystallography Open Database"}, "ground_state": {"method": "r²SCAN+rVV10", "program": "our DFT code", "energy_above_hull_meV_per_atom": 211, "magnetic_order": "none"}, "run_times": {"this_property": ["Our DFT code, r²SCAN+rVV10 single point with Bader charges (76 atoms, 60 k-points): 38 s on 16 vCPUs (AMD EPYC)."]}}